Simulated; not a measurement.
{"series": "A film of a wurtzite-type crystal (0001), 8 cation planes thick, at the polar bulk's lattice, between RuO₂-ended SrRuO₃(001) electrodes", "what_changes": "the film", "about": "These values are gathered from the members' own records, and the series may have further members that aren't given here. A pair of members is compared in the methods that have both. The methods disagree on it if two put it in opposite orders, each by more than any stated margin, and it's otherwise too close to tell if one is within that margin. Signs are counted likewise. A percentage is null where the mean size is within the margin. Agreement between methods doesn't show that they're right.", "quantities": [{"quantity": "the electron barrier at the top electrode, with the polarisation pointing towards it, with HSE06's band edges, in eV", "methods_and_checks": ["Each is a shorted, periodic stack at 0 K, relaxed in r²SCAN+rVV10 in VASP from one domain, with interfaces that the learned potential PET-MAD proposed. The other methods are single points on that structure. The electrodes are strained onto the film, by amounts and in cells that can differ between members. An alloy is one ordered arrangement. A stack with an electrode of pure Fe, Co or Ni has collinear spin, and any other has no spin, even if it's magnetic. A barrier is the distance from the Fermi level to the film's band edge, extrapolated to its outermost cations along the straight line of the electrostatic potential at its middle's atoms, whose slope is the field. In a polar (001) fluorite that line is fitted with a tail from each face, which falls to 31% a plane, so its field is the one that the middle would have without the faces' distortions. The values with HSE06's edges are r²SCAN+rVV10's, moved by HSE06's shift of the edge in the film's bulk, so for one bulk their changes are r²SCAN+rVV10's own. These ideal interfaces miss our marks against measured ones, which are rough, oxidised and full of defects. Our 52 barriers with HSE06's edges are a mean of 0.6 eV (28%) off, counting three that we couldn't calculate as wholly wrong, and their changes between electrodes 0.47 eV (94%), with 71% of signs right. In GaN the Fermi level always came out too near the valence band, by up to 1.2 eV. In our own tests, HSE06 in the whole stack differed from its edges alone by a mean of 0.15 eV, and by up to 0.7 (25%). An electrode twice as thick moved two stacks' barriers by up to 0.07 eV (3%), and Quantum ESPRESSO matched VASP's PBEsol barriers to a mean of 0.01 eV (under 1%). Faces of nearly the same energy can have very different barriers, and the search can miss a lower one. Between HfO₂, Hf₀.₅Zr₀.₅O₂ and ZrO₂ on one electrode, beyond the usual shift between those films, 30% of the barriers differed by over 0.25 eV (14% of their mean), and the worst by 2.5 eV, which can reverse the change on switching. So such a difference may come from the face that was found, and not from the film or electrode."], "members": [{"member": "AlN", "note": "Its cell has 75 Å², with an electrode strained by up to 3%. It has doubts on a distorted electrode and spin. ", "HSE06's edges on r²SCAN+rVV10's line-up": 2.46}, {"member": "Al₀.₆₇Sc₀.₃₃N", "note": "Its cell has 83 Å², with an electrode strained by up to 6%. It has doubts on a distorted electrode and carriers that may spill into the film in r²SCAN+rVV10. ", "HSE06's edges on r²SCAN+rVV10's line-up": 1.77}, {"member": "GaN", "note": "Its cell has 79 Å², with an electrode strained by up to 3%. It has doubts on a distorted electrode, spin and a band edge that may pin a lower method. ", "HSE06's edges on r²SCAN+rVV10's line-up": 0.78}]}, {"quantity": "the electron barrier at the top electrode, with the polarisation pointing towards it, in eV", "methods_and_checks": ["Each is a shorted, periodic stack at 0 K, relaxed in r²SCAN+rVV10 in VASP from one domain, with interfaces that the learned potential PET-MAD proposed. The other methods are single points on that structure. The electrodes are strained onto the film, by amounts and in cells that can differ between members. An alloy is one ordered arrangement. A stack with an electrode of pure Fe, Co or Ni has collinear spin, and any other has no spin, even if it's magnetic. A barrier is the distance from the Fermi level to the film's band edge, extrapolated to its outermost cations along the straight line of the electrostatic potential at its middle's atoms, whose slope is the field. In a polar (001) fluorite that line is fitted with a tail from each face, which falls to 31% a plane, so its field is the one that the middle would have without the faces' distortions. These ideal interfaces miss our marks against measured ones, which are rough, oxidised and full of defects. Our 52 barriers with HSE06's edges are a mean of 0.6 eV (28%) off, counting three that we couldn't calculate as wholly wrong, and their changes between electrodes 0.47 eV (94%), with 71% of signs right. In GaN the Fermi level always came out too near the valence band, by up to 1.2 eV. In our own tests, HSE06 in the whole stack differed from its edges alone by a mean of 0.15 eV, and by up to 0.7 (25%). An electrode twice as thick moved two stacks' barriers by up to 0.07 eV (3%), and Quantum ESPRESSO matched VASP's PBEsol barriers to a mean of 0.01 eV (under 1%). Faces of nearly the same energy can have very different barriers, and the search can miss a lower one. Between HfO₂, Hf₀.₅Zr₀.₅O₂ and ZrO₂ on one electrode, beyond the usual shift between those films, 30% of the barriers differed by over 0.25 eV (14% of their mean), and the worst by 2.5 eV, which can reverse the change on switching. So such a difference may come from the face that was found, and not from the film or electrode."], "members": [{"member": "AlN", "note": "Its cell has 75 Å², with an electrode strained by up to 3%. It has doubts on a distorted electrode and spin. ", "r²SCAN+rVV10": 2.37, "PBEsol": 1.9, "LDA": 1.99, "RPBE": 1.96, "TASK": 3.19}, {"member": "Al₀.₆₇Sc₀.₃₃N", "note": "Its cell has 83 Å², with an electrode strained by up to 6%. It has doubts on a distorted electrode and carriers that may spill into the film in r²SCAN+rVV10. ", "r²SCAN+rVV10": 1.43, "PBEsol": 1.06, "LDA": 1.02, "RPBE": 1.18, "TASK": 1.91}, {"member": "GaN", "note": "Its cell has 79 Å², with an electrode strained by up to 3%. It has doubts on a distorted electrode, spin and a band edge that may pin a lower method. ", "r²SCAN+rVV10": 0.41, "PBEsol": 0.18, "LDA": 0.22, "RPBE": 0.24}], "agreement": {"margin": 0.05, "all methods": {"on_each_member's_sign": {"agree": 3, "disagree": 0}, "on_each_pair's_order": {"agree": 3, "disagree": 0}}, "PBEsol against r²SCAN+rVV10": {"on_each_member's_sign": {"agree": 3, "disagree": 0}, "on_each_pair's_order": {"agree": 3, "disagree": 0}, "mean_difference": -0.357, "mean_absolute_difference_as_percent_of_the_mean_size": 25.4, "mean_absolute_difference_in_changes_between_members_as_percent_of_their_mean_size": 12.2}, "LDA against r²SCAN+rVV10": {"on_each_member's_sign": {"agree": 3, "disagree": 0}, "on_each_pair's_order": {"agree": 3, "disagree": 0}, "mean_difference": -0.327, "mean_absolute_difference_as_percent_of_the_mean_size": 23.3, "mean_absolute_difference_in_changes_between_members_as_percent_of_their_mean_size": 11.2}, "RPBE against r²SCAN+rVV10": {"on_each_member's_sign": {"agree": 3, "disagree": 0}, "on_each_pair's_order": {"agree": 3, "disagree": 0}, "mean_difference": -0.277, "mean_absolute_difference_as_percent_of_the_mean_size": 19.7, "mean_absolute_difference_in_changes_between_members_as_percent_of_their_mean_size": 12.2}, "TASK against r²SCAN+rVV10": {"on_each_member's_sign": {"agree": 2, "disagree": 0}, "on_each_pair's_order": {"agree": 1, "disagree": 0}, "mean_difference": 0.65, "mean_absolute_difference_as_percent_of_the_mean_size": 34.2, "mean_absolute_difference_in_changes_between_members_as_percent_of_their_mean_size": 36.2}}}, {"quantity": "the electron barrier at the top electrode, with the polarisation pointing away from it, with HSE06's band edges, in eV", "methods_and_checks": ["Each is a shorted, periodic stack at 0 K, relaxed in r²SCAN+rVV10 in VASP from one domain, with interfaces that the learned potential PET-MAD proposed. The other methods are single points on that structure. The electrodes are strained onto the film, by amounts and in cells that can differ between members. An alloy is one ordered arrangement. A stack with an electrode of pure Fe, Co or Ni has collinear spin, and any other has no spin, even if it's magnetic. A barrier is the distance from the Fermi level to the film's band edge, extrapolated to its outermost cations along the straight line of the electrostatic potential at its middle's atoms, whose slope is the field. In a polar (001) fluorite that line is fitted with a tail from each face, which falls to 31% a plane, so its field is the one that the middle would have without the faces' distortions. The values with HSE06's edges are r²SCAN+rVV10's, moved by HSE06's shift of the edge in the film's bulk, so for one bulk their changes are r²SCAN+rVV10's own. These ideal interfaces miss our marks against measured ones, which are rough, oxidised and full of defects. Our 52 barriers with HSE06's edges are a mean of 0.6 eV (28%) off, counting three that we couldn't calculate as wholly wrong, and their changes between electrodes 0.47 eV (94%), with 71% of signs right. In GaN the Fermi level always came out too near the valence band, by up to 1.2 eV. In our own tests, HSE06 in the whole stack differed from its edges alone by a mean of 0.15 eV, and by up to 0.7 (25%). An electrode twice as thick moved two stacks' barriers by up to 0.07 eV (3%), and Quantum ESPRESSO matched VASP's PBEsol barriers to a mean of 0.01 eV (under 1%). Faces of nearly the same energy can have very different barriers, and the search can miss a lower one. Between HfO₂, Hf₀.₅Zr₀.₅O₂ and ZrO₂ on one electrode, beyond the usual shift between those films, 30% of the barriers differed by over 0.25 eV (14% of their mean), and the worst by 2.5 eV, which can reverse the change on switching. So such a difference may come from the face that was found, and not from the film or electrode."], "members": [{"member": "AlN", "note": "Its cell has 75 Å², with an electrode strained by up to 3%. It has doubts on a distorted electrode and spin. ", "HSE06's edges on r²SCAN+rVV10's line-up": 3.35}, {"member": "Al₀.₆₇Sc₀.₃₃N", "note": "Its cell has 83 Å², with an electrode strained by up to 6%. It has doubts on a distorted electrode and carriers that may spill into the film in r²SCAN+rVV10. ", "HSE06's edges on r²SCAN+rVV10's line-up": 3.11}, {"member": "GaN", "note": "Its cell has 79 Å², with an electrode strained by up to 3%. It has doubts on a distorted electrode, spin and a band edge that may pin a lower method. ", "HSE06's edges on r²SCAN+rVV10's line-up": 2.01}]}, {"quantity": "the electron barrier at the top electrode, with the polarisation pointing away from it, in eV", "methods_and_checks": ["Each is a shorted, periodic stack at 0 K, relaxed in r²SCAN+rVV10 in VASP from one domain, with interfaces that the learned potential PET-MAD proposed. The other methods are single points on that structure. The electrodes are strained onto the film, by amounts and in cells that can differ between members. An alloy is one ordered arrangement. A stack with an electrode of pure Fe, Co or Ni has collinear spin, and any other has no spin, even if it's magnetic. A barrier is the distance from the Fermi level to the film's band edge, extrapolated to its outermost cations along the straight line of the electrostatic potential at its middle's atoms, whose slope is the field. In a polar (001) fluorite that line is fitted with a tail from each face, which falls to 31% a plane, so its field is the one that the middle would have without the faces' distortions. These ideal interfaces miss our marks against measured ones, which are rough, oxidised and full of defects. Our 52 barriers with HSE06's edges are a mean of 0.6 eV (28%) off, counting three that we couldn't calculate as wholly wrong, and their changes between electrodes 0.47 eV (94%), with 71% of signs right. In GaN the Fermi level always came out too near the valence band, by up to 1.2 eV. In our own tests, HSE06 in the whole stack differed from its edges alone by a mean of 0.15 eV, and by up to 0.7 (25%). An electrode twice as thick moved two stacks' barriers by up to 0.07 eV (3%), and Quantum ESPRESSO matched VASP's PBEsol barriers to a mean of 0.01 eV (under 1%). Faces of nearly the same energy can have very different barriers, and the search can miss a lower one. Between HfO₂, Hf₀.₅Zr₀.₅O₂ and ZrO₂ on one electrode, beyond the usual shift between those films, 30% of the barriers differed by over 0.25 eV (14% of their mean), and the worst by 2.5 eV, which can reverse the change on switching. So such a difference may come from the face that was found, and not from the film or electrode."], "members": [{"member": "AlN", "note": "Its cell has 75 Å², with an electrode strained by up to 3%. It has doubts on a distorted electrode and spin. ", "r²SCAN+rVV10": 3.25, "PBEsol": 2.65, "LDA": 2.77, "RPBE": 2.75, "TASK": 4.12}, {"member": "Al₀.₆₇Sc₀.₃₃N", "note": "Its cell has 83 Å², with an electrode strained by up to 6%. It has doubts on a distorted electrode and carriers that may spill into the film in r²SCAN+rVV10. ", "r²SCAN+rVV10": 2.77, "PBEsol": 2.29, "LDA": 2.24, "RPBE": 2.44, "TASK": 3.4}, {"member": "GaN", "note": "Its cell has 79 Å², with an electrode strained by up to 3%. It has doubts on a distorted electrode, spin and a band edge that may pin a lower method. ", "r²SCAN+rVV10": 1.63, "PBEsol": 1.26, "LDA": 1.32, "RPBE": 1.35}], "agreement": {"margin": 0.05, "all methods": {"on_each_member's_sign": {"agree": 3, "disagree": 0}, "on_each_pair's_order": {"agree": 3, "disagree": 0}}, "PBEsol against r²SCAN+rVV10": {"on_each_member's_sign": {"agree": 3, "disagree": 0}, "on_each_pair's_order": {"agree": 3, "disagree": 0}, "mean_difference": -0.483, "mean_absolute_difference_as_percent_of_the_mean_size": 19.0, "mean_absolute_difference_in_changes_between_members_as_percent_of_their_mean_size": 14.2}, "LDA against r²SCAN+rVV10": {"on_each_member's_sign": {"agree": 3, "disagree": 0}, "on_each_pair's_order": {"agree": 3, "disagree": 0}, "mean_difference": -0.44, "mean_absolute_difference_as_percent_of_the_mean_size": 17.3, "mean_absolute_difference_in_changes_between_members_as_percent_of_their_mean_size": 13.6}, "RPBE against r²SCAN+rVV10": {"on_each_member's_sign": {"agree": 3, "disagree": 0}, "on_each_pair's_order": {"agree": 3, "disagree": 0}, "mean_difference": -0.37, "mean_absolute_difference_as_percent_of_the_mean_size": 14.5, "mean_absolute_difference_in_changes_between_members_as_percent_of_their_mean_size": 13.6}, "TASK against r²SCAN+rVV10": {"on_each_member's_sign": {"agree": 2, "disagree": 0}, "on_each_pair's_order": {"agree": 1, "disagree": 0}, "mean_difference": 0.75, "mean_absolute_difference_as_percent_of_the_mean_size": 24.9, "mean_absolute_difference_in_changes_between_members_as_percent_of_their_mean_size": 50.0}}}, {"quantity": "the upward polarisation in the film's middle, as a share of the bulk's at the same strain, after relaxing from the upward state", "methods_and_checks": ["Each is a shorted, periodic stack at 0 K, relaxed in r²SCAN+rVV10 in VASP from one domain, with interfaces that the learned potential PET-MAD proposed. The other methods are single points on that structure. The electrodes are strained onto the film, by amounts and in cells that can differ between members. An alloy is one ordered arrangement. A stack with an electrode of pure Fe, Co or Ni has collinear spin, and any other has no spin, even if it's magnetic. The barriers' changes on switching also miss our mark. Eight are a mean of 0.7 eV (130%) from measured ones, which is worse than guessing no change. SrRuO₃'s screening length on BaTiO₃ is 2.1 and 3.4 times two measured ones. An electrode twice as thick moved two stacks' changes by 0.05 eV (14 and 10%). Faces of nearly the same energy can have very different barriers, and the search can miss a lower one. Between HfO₂, Hf₀.₅Zr₀.₅O₂ and ZrO₂ on one electrode, beyond the usual shift between those films, 30% of the barriers differed by over 0.25 eV (14% of their mean), and the worst by 2.5 eV, which can reverse the change on switching. So such a difference may come from the face that was found, and not from the film or electrode."], "members": [{"member": "AlN", "note": "Its cell has 75 Å², with an electrode strained by up to 3%. It has doubts on a distorted electrode and spin. ", "r²SCAN+rVV10": 0.98}, {"member": "Al₀.₆₇Sc₀.₃₃N", "note": "Its cell has 83 Å², with an electrode strained by up to 6%. It has doubts on a distorted electrode and carriers that may spill into the film in r²SCAN+rVV10. ", "r²SCAN+rVV10": 0.89}, {"member": "GaN", "note": "Its cell has 79 Å², with an electrode strained by up to 3%. It has doubts on a distorted electrode, spin and a band edge that may pin a lower method. ", "r²SCAN+rVV10": 0.97}]}, {"quantity": "the top electrode's electron barrier with the polarisation pointing away from it, less that with it pointing towards it, in eV", "methods_and_checks": ["Each is a shorted, periodic stack at 0 K, relaxed in r²SCAN+rVV10 in VASP from one domain, with interfaces that the learned potential PET-MAD proposed. The other methods are single points on that structure. The electrodes are strained onto the film, by amounts and in cells that can differ between members. An alloy is one ordered arrangement. A stack with an electrode of pure Fe, Co or Ni has collinear spin, and any other has no spin, even if it's magnetic. A barrier is the distance from the Fermi level to the film's band edge, extrapolated to its outermost cations along the straight line of the electrostatic potential at its middle's atoms, whose slope is the field. In a polar (001) fluorite that line is fitted with a tail from each face, which falls to 31% a plane, so its field is the one that the middle would have without the faces' distortions. A cubic electrode on a perovskite starts from one registry in both polarities, and otherwise each polarity has its own lowest interfaces. A change in their bonding can outweigh the imperfect screening, and reverse the sign. The barriers' changes on switching also miss our mark. Eight are a mean of 0.7 eV (130%) from measured ones, which is worse than guessing no change. SrRuO₃'s screening length on BaTiO₃ is 2.1 and 3.4 times two measured ones. An electrode twice as thick moved two stacks' changes by 0.05 eV (14 and 10%). Faces of nearly the same energy can have very different barriers, and the search can miss a lower one. Between HfO₂, Hf₀.₅Zr₀.₅O₂ and ZrO₂ on one electrode, beyond the usual shift between those films, 30% of the barriers differed by over 0.25 eV (14% of their mean), and the worst by 2.5 eV, which can reverse the change on switching. So such a difference may come from the face that was found, and not from the film or electrode."], "members": [{"member": "AlN", "note": "Its cell has 75 Å², with an electrode strained by up to 3%. It has doubts on a distorted electrode and spin. ", "r²SCAN+rVV10": 0.89, "PBEsol": 0.75, "LDA": 0.77, "RPBE": 0.79, "TASK": 0.92}, {"member": "Al₀.₆₇Sc₀.₃₃N", "note": "Its cell has 83 Å², with an electrode strained by up to 6%. It has doubts on a distorted electrode and carriers that may spill into the film in r²SCAN+rVV10. ", "r²SCAN+rVV10": 1.34, "PBEsol": 1.23, "LDA": 1.22, "RPBE": 1.25, "TASK": 1.49}, {"member": "GaN", "note": "Its cell has 79 Å², with an electrode strained by up to 3%. It has doubts on a distorted electrode, spin and a band edge that may pin a lower method. ", "r²SCAN+rVV10": 1.23, "PBEsol": 1.09, "LDA": 1.09, "RPBE": 1.11}], "agreement": {"margin": 0.05, "all methods": {"on_each_member's_sign": {"agree": 3, "disagree": 0}, "on_each_pair's_order": {"agree": 3, "disagree": 0}}, "PBEsol against r²SCAN+rVV10": {"on_each_member's_sign": {"agree": 3, "disagree": 0}, "on_each_pair's_order": {"agree": 3, "disagree": 0}, "mean_difference": -0.13, "mean_absolute_difference_as_percent_of_the_mean_size": 11.3, "mean_absolute_difference_in_changes_between_members_as_percent_of_their_mean_size": 6.7}, "LDA against r²SCAN+rVV10": {"on_each_member's_sign": {"agree": 3, "disagree": 0}, "on_each_pair's_order": {"agree": 3, "disagree": 0}, "mean_difference": -0.127, "mean_absolute_difference_as_percent_of_the_mean_size": 11.0, "mean_absolute_difference_in_changes_between_members_as_percent_of_their_mean_size": 4.4}, "RPBE against r²SCAN+rVV10": {"on_each_member's_sign": {"agree": 3, "disagree": 0}, "on_each_pair's_order": {"agree": 3, "disagree": 0}, "mean_difference": -0.103, "mean_absolute_difference_as_percent_of_the_mean_size": 9.0, "mean_absolute_difference_in_changes_between_members_as_percent_of_their_mean_size": 6.7}, "TASK against r²SCAN+rVV10": {"on_each_member's_sign": {"agree": 2, "disagree": 0}, "on_each_pair's_order": {"agree": 1, "disagree": 0}, "mean_difference": 0.09, "mean_absolute_difference_as_percent_of_the_mean_size": 8.1, "mean_absolute_difference_in_changes_between_members_as_percent_of_their_mean_size": 26.7}}}, {"quantity": "the top electrode's effective screening length, in Å", "methods_and_checks": ["Each is a shorted, periodic stack at 0 K, relaxed in r²SCAN+rVV10 in VASP from one domain, with interfaces that the learned potential PET-MAD proposed. The other methods are single points on that structure. The electrodes are strained onto the film, by amounts and in cells that can differ between members. An alloy is one ordered arrangement. A stack with an electrode of pure Fe, Co or Ni has collinear spin, and any other has no spin, even if it's magnetic. A barrier is the distance from the Fermi level to the film's band edge, extrapolated to its outermost cations along the straight line of the electrostatic potential at its middle's atoms, whose slope is the field. In a polar (001) fluorite that line is fitted with a tail from each face, which falls to 31% a plane, so its field is the one that the middle would have without the faces' distortions. The effective screening length is ε₀ times the barrier's change on switching, over the displacement field's. A cubic electrode on a perovskite starts from one registry in both polarities, and otherwise each polarity has its own lowest interfaces. A change in their bonding can outweigh the imperfect screening, and reverse the sign. The barriers' changes on switching also miss our mark. Eight are a mean of 0.7 eV (130%) from measured ones, which is worse than guessing no change. SrRuO₃'s screening length on BaTiO₃ is 2.1 and 3.4 times two measured ones. An electrode twice as thick moved two stacks' changes by 0.05 eV (14 and 10%). Faces of nearly the same energy can have very different barriers, and the search can miss a lower one. Between HfO₂, Hf₀.₅Zr₀.₅O₂ and ZrO₂ on one electrode, beyond the usual shift between those films, 30% of the barriers differed by over 0.25 eV (14% of their mean), and the worst by 2.5 eV, which can reverse the change on switching. So such a difference may come from the face that was found, and not from the film or electrode."], "members": [{"member": "AlN", "note": "Its cell has 75 Å², with an electrode strained by up to 3%. It has doubts on a distorted electrode and spin. ", "r²SCAN+rVV10": 0.03}, {"member": "Al₀.₆₇Sc₀.₃₃N", "note": "Its cell has 83 Å², with an electrode strained by up to 6%. It has doubts on a distorted electrode and carriers that may spill into the film in r²SCAN+rVV10. ", "r²SCAN+rVV10": 0.065}, {"member": "GaN", "note": "Its cell has 79 Å², with an electrode strained by up to 3%. It has doubts on a distorted electrode, spin and a band edge that may pin a lower method. ", "r²SCAN+rVV10": 0.043}]}, {"quantity": "the field along the polarisation, in MV/cm", "methods_and_checks": ["Each is a shorted, periodic stack at 0 K, relaxed in r²SCAN+rVV10 in VASP from one domain, with interfaces that the learned potential PET-MAD proposed. The other methods are single points on that structure. The electrodes are strained onto the film, by amounts and in cells that can differ between members. An alloy is one ordered arrangement. A stack with an electrode of pure Fe, Co or Ni has collinear spin, and any other has no spin, even if it's magnetic. A barrier is the distance from the Fermi level to the film's band edge, extrapolated to its outermost cations along the straight line of the electrostatic potential at its middle's atoms, whose slope is the field. In a polar (001) fluorite that line is fitted with a tail from each face, which falls to 31% a plane, so its field is the one that the middle would have without the faces' distortions. A cubic electrode on a perovskite starts from one registry in both polarities, and otherwise each polarity has its own lowest interfaces. A change in their bonding can outweigh the imperfect screening, and reverse the sign. The barriers' changes on switching also miss our mark. Eight are a mean of 0.7 eV (130%) from measured ones, which is worse than guessing no change. SrRuO₃'s screening length on BaTiO₃ is 2.1 and 3.4 times two measured ones. An electrode twice as thick moved two stacks' changes by 0.05 eV (14 and 10%). Faces of nearly the same energy can have very different barriers, and the search can miss a lower one. Between HfO₂, Hf₀.₅Zr₀.₅O₂ and ZrO₂ on one electrode, beyond the usual shift between those films, 30% of the barriers differed by over 0.25 eV (14% of their mean), and the worst by 2.5 eV, which can reverse the change on switching. So such a difference may come from the face that was found, and not from the film or electrode."], "members": [{"member": "AlN", "note": "Its cell has 75 Å², with an electrode strained by up to 3%. It has doubts on a distorted electrode and spin. ", "r²SCAN+rVV10": -5.11, "PBEsol": -4.34, "LDA": -4.46, "RPBE": -4.55, "TASK": -5.31}, {"member": "Al₀.₆₇Sc₀.₃₃N", "note": "Its cell has 83 Å², with an electrode strained by up to 6%. It has doubts on a distorted electrode and carriers that may spill into the film in r²SCAN+rVV10. ", "r²SCAN+rVV10": -7.7, "PBEsol": -7.07, "LDA": -7.03, "RPBE": -7.22, "TASK": -8.57}, {"member": "GaN", "note": "Its cell has 79 Å², with an electrode strained by up to 3%. It has doubts on a distorted electrode, spin and a band edge that may pin a lower method. ", "r²SCAN+rVV10": -6.78, "PBEsol": -6.0, "LDA": -6.03, "RPBE": -6.13}], "agreement": {"margin": 0.3, "all methods": {"on_each_member's_sign": {"agree": 3, "disagree": 0}, "on_each_pair's_order": {"agree": 3, "disagree": 0}}, "PBEsol against r²SCAN+rVV10": {"on_each_member's_sign": {"agree": 3, "disagree": 0}, "on_each_pair's_order": {"agree": 3, "disagree": 0}, "mean_difference": 0.727, "mean_absolute_difference_as_percent_of_the_mean_size": 11.1, "mean_absolute_difference_in_changes_between_members_as_percent_of_their_mean_size": 5.8}, "LDA against r²SCAN+rVV10": {"on_each_member's_sign": {"agree": 3, "disagree": 0}, "on_each_pair's_order": {"agree": 3, "disagree": 0}, "mean_difference": 0.69, "mean_absolute_difference_as_percent_of_the_mean_size": 10.6, "mean_absolute_difference_in_changes_between_members_as_percent_of_their_mean_size": 3.9}, "RPBE against r²SCAN+rVV10": {"on_each_member's_sign": {"agree": 3, "disagree": 0}, "on_each_pair's_order": {"agree": 3, "disagree": 0}, "mean_difference": 0.563, "mean_absolute_difference_as_percent_of_the_mean_size": 8.6, "mean_absolute_difference_in_changes_between_members_as_percent_of_their_mean_size": 6.6}, "TASK against r²SCAN+rVV10": {"on_each_member's_sign": {"agree": 2, "disagree": 0}, "on_each_pair's_order": {"agree": 1, "disagree": 0}, "mean_difference": -0.535, "mean_absolute_difference_as_percent_of_the_mean_size": 8.4, "mean_absolute_difference_in_changes_between_members_as_percent_of_their_mean_size": 25.9}}}]}